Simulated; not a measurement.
{"formula": "Rb2InAlSe4", "space_group": "Fddd", "property": "orbital make-up of the electronic states", "method": {"name": "r²SCAN+rVV10, with Löwdin's projections of the states", "program": "our DFT code", "known_error": "In our tests on 61 crystals, our DFT code and VASP agreed within 0.05 eV on a centre and 1 point on a share nine times in ten, but another choice of orbitals often changes a share by 10 to 60% of itself, and typically moves a centre by 0.1 eV, or by 0.3 for an early metal's d and 0.7 for a metal's p."}, "notes": ["Our DFT code projects the states on free atoms' orbitals, made orthogonal by Löwdin's method, and our own script averages over energy, so counts and shares are approximate.", "A shell's centre is the mean energy of the middle 80% of its filled states, over all its element's atoms, and its marks are the means around their 10% and 90% points. Its count includes its share of the bonds, so a formally empty shell has one too.", "Energies are from the valence-band top, and states are counted down to −17 eV. A shell may have gaps between its marks, so its centre is a mean and needn't be a level. Weight in a distant band can pull a mark far out, and the centre too.", "The shares of the highest filled and the lowest empty state are means over any states that are degenerate with them. Those within 0.3 eV can differ, since a flatter band nearby can outweigh that state.", "These states are calculated without spin–orbit coupling, which would split In 5p, Rb 4p and Se 4p.", "The remaining notes are on the crystal's structure and ground state.", "The gap in r²SCAN+rVV10 is typically 20 to 30% too narrow, by our tests."], "caution": "Some of these results are doubtful; see the notes after them.", "structure": {"origin_choice": 2, "cell": {"a": 6.239, "b": 13.889, "c": 24.242}, "sites": [["Rb", "16g", 0.125, 0.125, 0.3055], ["In", "8a", 0.125, 0.125, 0.125], ["Al", "8b", 0.125, 0.125, 0.625], ["Se", "32h", 0.1053, 0.275, 0.819]], "relaxed_in": "r²SCAN+rVV10", "starting_structure": "a calculated one from the Alexandria database"}, "values": {"filled_shells": {"Rb 4p": {"electrons_per_atom": 6.0, "centre_eV": -10.78, "lower_mark_eV": -10.9, "upper_mark_eV": -10.7}, "In 5s": {"electrons_per_atom": 1.0, "centre_eV": -5.86, "lower_mark_eV": -12.6, "upper_mark_eV": -4.2}, "In 5p": {"electrons_per_atom": 1.7, "centre_eV": null, "lower_mark_eV": null, "upper_mark_eV": -1.2}, "Al 3p": {"electrons_per_atom": 1.7, "centre_eV": null, "lower_mark_eV": null, "upper_mark_eV": -1.8}, "Se 4p": {"electrons_per_atom": 4.8, "centre_eV": -1.64, "lower_mark_eV": -4.1, "upper_mark_eV": -0.4}}, "shares_within_0.3_eV_of_the_valence_band_top_percent": {"Se 4p": 95, "In 5p": 1, "the rest": 3}, "shares_within_0.3_eV_of_the_conduction_band_bottom_percent": {"Se 4p": 22, "In 5s": 15, "the rest": 63}, "shares_of_the_highest_filled_state_percent": {"Se 4p": 95, "In 5p": 1, "Al 3p": 1, "the rest": 4}, "shares_of_the_lowest_empty_state_percent": {"Se 4p": 16, "In 5s": 12, "the rest": 71}}, "ground_state": {"method": "r²SCAN+rVV10", "program": "our DFT code", "energy_above_hull_meV_per_atom": 72, "magnetic_order": "none"}, "notes_on_the_results": {"notes": ["Part of In 5p lies far down, among the s bands, which pull its lower mark down to −12.1 eV, and can pull its centre too, which comes out at −4.96 eV, so neither is given as a value.", "Part of Al 3p lies far down, among the s bands, which pull its lower mark down to −12.1 eV, and can pull its centre too, which comes out at −5.61 eV, so neither is given as a value.", "The highest energy at which Rb 4p holds most of the states is −10.61 eV, and the next band begins 5.45 eV above that.", "The rest of the states lies in shells that aren't named, such as most elements' outer s, or in no orbital, as between the atoms. At the conduction-band bottom it is so large that the named shells are a poor description. Most metals' empty p shells aren't projected on, so their neighbours' counts and shares take in part of that weight."]}, "run_times": {"this_property": ["Our DFT code, r²SCAN+rVV10 single point with density of states (16 atoms, 5×5×5 k-mesh, 10×10×10 k-mesh for the density of states): 90 s on 16 vCPUs (Intel Xeon)."]}}